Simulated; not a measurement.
{"formula": "Sr2AlO4", "space_group": "I4/mmm", "property": "magnetic ordering temperature, exchange couplings and magnons", "method": {"name": "r²SCAN linear response, with a classical Monte Carlo", "program": "The DFT code and UppASD 6.0.2"}, "notes": ["These values belong to the calculated collinear order, which may well not be the real one, and another order would have others.", "The spins are turned slightly, with all the electrons free to relax, and the energy is mapped on E = −Σ J e·e over pairs of unit vectors, so a positive J favours parallel spins.", "The Curie–Weiss temperature is much rougher than an ordering temperature, and can have the wrong sign where couplings compete.", "A coupling's neighbours are the number of such pairs that an atom of its first site has, on average.", "An element's sites are numbered as they come in the structure.", "The remaining notes are on the crystal's structure and ground state.", "Without a U, r²SCAN can turn an insulating oxide or halide with moments into a metal.", "r²SCAN can give a metal moments that are too large, or that the real one lacks, and can choose the wrong order."], "caution": "Some of these results are doubtful; see the notes after them.", "structure": {"cell": {"a": 3.804, "c": 12.439}, "sites": [["Sr", "4e", 0, 0, 0.3574], ["Al", "2a", 0, 0, 0], ["O", "4c", 0, 0.5, 0], ["O", "4e", 0, 0, 0.1548]], "relaxed_in": "r²SCAN", "starting_structure": "a calculated one from the Alexandria database"}, "values": {"curie_temperature_K": 206, "mean_field_temperature_K": 301, "curie_weiss_temperature_K": 298, "model_keeps_the_order": true, "magnon_bandwidth_meV": 1060, "spin_wave_stiffness_meV_Å2": 738, "exchange_stiffness_pJ_per_m": 3.3, "mean_spins_with_what_they_induce_μB": {"O1": 0.26, "O2": 0.24}, "chief_couplings": [{"pair": "O1–O1", "distance_Å": 2.69, "neighbours": 4, "J_meV": -0.23}, {"pair": "O1–O1", "distance_Å": 3.8, "neighbours": 2, "J_meV": 3.5}, {"pair": "O1–O1", "distance_Å": 3.8, "neighbours": 2, "J_meV": 1.6}, {"pair": "O1–O1", "distance_Å": 5.38, "neighbours": 4, "J_meV": 2.3}, {"pair": "O1–O1", "distance_Å": 6.22, "neighbours": 2, "J_meV": 2.6}, {"pair": "O1–O2", "distance_Å": 2.71, "neighbours": 4, "J_meV": 15.3}, {"pair": "O1–O2", "distance_Å": 4.67, "neighbours": 8, "J_meV": -1.3}, {"pair": "O2–O2", "distance_Å": 3.58, "neighbours": 4, "J_meV": 1.9}, {"pair": "O2–O2", "distance_Å": 3.8, "neighbours": 4, "J_meV": 0.31}, {"pair": "O2–O2", "distance_Å": 3.85, "neighbours": 1, "J_meV": 3.2}, {"pair": "O2–O2", "distance_Å": 5.41, "neighbours": 4, "J_meV": 4.2}]}, "ground_state": {"method": "r²SCAN", "program": "dft", "energy_above_hull_meV_per_atom": 60, "magnetic_order": "ferromagnetic"}, "notes_on_the_results": {"notes": ["No d or f shell in it has a moment of over 0.25 μB, so the model takes the atoms with the largest moments for its spins. Such moments needn't act as rigid spins, so its temperatures may be far off.", "An oxide or a halide without a gap is often a false metal, whose couplings can be far from the real crystal's.", "In this calculation it is a metal.", "All of one atom's couplings add up to: O1 +72.8, O2 +82.2 meV. The model fades them out between 12 and 24 Å, and each sum is of the faded ones, though the chief couplings are given whole.", "In the model this order is stable against every small turn, so no spiral, canting or other order lies lower.", "Moments this small change their size as they turn, which the model leaves out, so the temperatures may be wrong by a factor of two or more.", "The magnons are from linear spin-wave theory without anisotropy. Their stiffness is the geometric mean of three principal values that run from 650 to 940 meV Å². The higher magnons would be broadened by the electrons' spin flips. The model holds these small moments at a fixed size, so its magnons may be far off.", "The response is on a k-mesh of 1,125 points, with a smearing of 0.1 eV.", "A metal's distant couplings converge slowly. In our test on 142 metals of up to 16 atoms, by the force theorem, a k-mesh 1.5 times as fine, with the couplings faded out by 36 Å, changed the mean-field temperature by a median 1%. It changed those stiffnesses and magnon speeds that we would give as values by a median 3%, and one in ten by over 14%, and it reversed the order's stability against small turns in 9 of the metals."]}, "run_times": {"this_property": ["r²SCAN single point (7 atoms, 147 k-points, spin-polarised, light settings): 6 s on 4 vCPUs (AMD EPYC).", "r²SCAN single point with exchange couplings (7 atoms, 1,125 k-points, spin-polarised): 12 min on 4 vCPUs (Intel Xeon).", "UppASD, classical Heisenberg Monte Carlo temperature scan with the model's ground state and spin waves (4 spins and 5,216 couplings per cell, supercells of some thousands of spins): 7.0 min on 4 vCPUs (AMD EPYC).", "Together these used 75 vCPU-minutes."]}}